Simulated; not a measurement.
{"formula": "Ba3AlO", "space_group": "Pm-3m", "property": "magnetic moments under pressure", "method": {"name": "r²SCAN+rVV10, from cells of slightly less and more volume with the shape and atoms relaxed, at 0 K", "program": "dft", "known_error": "In our tests of r²SCAN on three strongly magnetic metals, the net moment's fall with pressure was within 12% of the measured one in two of them, but three times too small in YFe₂, and in 29 crystals whose d ln m/d ln V was 1 or more, another meta-GGA found no magnetic order in half, and typically differed by a factor of two in the rest."}, "caution": "Some of these results are doubtful; see the notes after them.", "values": {"log_moment_slope_with_log_volume": null, "hydrostatic_bulk_modulus_GPa": 37.2}, "structure": {"cell": {"a": 5.442}, "sites": [["Ba", "3c", 0, 0.5, 0.5], ["Al", "1a", 0, 0, 0], ["O", "1b", 0.5, 0.5, 0.5]], "relaxed_in": "r²SCAN+rVV10", "starting_structure": "a calculated one from the Alexandria database"}, "ground_state": {"method": "r²SCAN+rVV10", "program": "dft", "energy_above_hull_meV_per_atom": 17, "magnetic_order": "ferromagnetic"}, "notes_on_the_results": {"notes": ["With 2% less and more volume (steps of 0.02 in ln V), and the shape and atoms relaxed, in the same magnetic order, the pressure changes by +0.78 and −0.71 GPa, which is a bulk modulus of 37.2 GPa.", "The integral of the spin density's size, which is 0.15 μB per atom, changes by −1.42% when squeezed and by +3.15% when stretched. Those make no single slope, as where the spin state changes. The squeezed side alone gives a d ln m/d ln V of 0.71 and the stretched side 1.58, and neither counts as a result.", "The remaining notes are on the crystal's structure and ground state.", "DFT often gives a metal weak moments that the real one lacks, so this one's may not be real."]}, "run_times": {"this_property": ["r²SCAN+rVV10 relaxation in a fixed cell, 3 runs (5 atoms, 9×9×9 k-mesh, spin-polarised, 1 step): 6 to 8 s each on 16 vCPUs (AMD EPYC), summing to 21 s."]}}